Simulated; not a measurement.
{"material": "amorphous As₂₀Sb₁₁Te₆₉", "family": "selector and phase-change alloys", "design": {"base": "Te", "second": "Sb", "second_percent": 11, "third": "As", "third_percent": 20, "fourth": null, "fourth_percent": 0}, "nominal_atomic_percent": {"As": 20.0, "Sb": 11.0, "Te": 69.0}, "method": "One cell of this glass, which learned potentials quenched from the melt and DFT then relaxed. One cell's values scatter about the glass's. The melts were cooled under a load, which was chosen to bring six trial glasses near their measured densities. So fast a quench leaves more disorder than a real glass has, and the composition may really crystallise or unmix. The cells were relaxed in r²SCAN+rVV10 at one k-point, without spin, first by VASP and then more tightly by our DFT code, which moved this cell's atoms by up to 0.76 Å. The density, the neighbours, the spectrum and HSE06's levels are our DFT code's, of the cells as it left them. The moduli, the formation energy and any dielectric constant are VASP's, of the cells as VASP had left them. A cell counts as relaxed if no force is over 0.15 eV/Å. A learned potential proposes how the ions follow a strain or a field, and directions in which it slides are pinned. That can leave one cell's modulus a fifth too high. The moduli are Voigt's averages, an upper bound. Neighbours are counted within 0.4 Å of the sum of their covalent radii but not across four-membered rings, and their means are over the atoms. The mean bond length averages each kind of bond's median. The formation energy is from the elements' crystals and molecules, whose runs had their own cutoff and k-meshes, with no correction. The electrons' responses are plain r²SCAN's. The spectrum is our DFT code's, of independent electrons on a 2×2×2 mesh, with the empty bands raised by HSE06's shift. Tauc's line is fitted where α is 100,000 to 400,000 per cm. The index is at 1550 nm, from that spectrum alone. The index leaves out the defects' absorption, below the Tauc gap or under 0.25 eV in r²SCAN. From that cut up to the foot of the range of Tauc's fit, or to 0.2 eV above the cut if that is higher, ε₂ is capped by a curve of Tauc's form, (1 − cut/E)², which is scaled to meet the spectrum there, so that ε₂ falls to zero with no step. That shape is a choice. The cut, and the share of ε₂ that the cap keeps, are the whole glass's. A nearly gapless cell's index can be a fifth from the others'. In plain r²SCAN this cell's gap is 0.31 eV at Γ, but 0.03 eV on the spectrum's mesh, so a gap at Γ overstates its band gap.", "check_against_measurements": {"summary": "Against measurements on chalcogenide films and glasses, this method's mean error, and its root-mean-square error in a change, were: density 3% low and 4% (32 cases, and 1 with no value); Young's modulus 14% low and 20% (32 cases); index 7% high and 11% (18 cases); dielectric constant κ 4% high and 24% (8 cases, and 2 with no value); Tauc gap 22% low and 29% (27 cases). Over amorphous materials of all sorts, they were 1% high and 2% for 50 bond lengths, and 1% high and 13% for 53 coordination numbers. Between like materials the Tauc gap did no better than predicting no change. There were too few cases to judge dielectric constant κ. No formation energy or thermal conductivity was compared. The check didn't have the cap on the spectrum, or our DFT code's relaxation, spectra and levels, so the errors with those are untested.", "properties": {"density": {"bar": "met", "least_change_taken_as_resolved": "10%"}, "Young's modulus": {"bar": "missed, with an error in a change of 20%, against a bar of 13% and 44% for predicting no change", "least_change_taken_as_resolved": "22%"}, "refractive index": {"bar": "missed, with an error in a change of 11%, against a bar of 3.5% and 22% for predicting no change", "least_change_taken_as_resolved": "13%"}, "mean bond length": {"bar": "missed, with an error in a change of 2.7% among films, against a bar of 2% and 22% for predicting no change", "least_change_taken_as_resolved": "4%"}, "mean coordination number": {"bar": "missed, with an error in a change of 13% (15% among films), against a bar of 10% and 69% for predicting no change", "least_change_taken_as_resolved": "17%"}}, "failed": {"Tauc gap, between like materials": "an error in a change of 29%, against a bar of 9% and 24% for predicting no change"}}, "atoms_in_the_cell": {"As": 21, "Sb": 11, "Te": 71}, "density_g_per_cm3": 5.687, "youngs_modulus_gpa": null, "mean_coordination": 2.447, "mean_bond_length_angstrom": 2.761, "formation_energy_ev_per_atom": 0.086, "refractive_index": 4.854, "tauc_gap_ev": 0.636, "bulk_modulus_gpa": null, "shear_modulus_gpa": null, "hse06_gap_between_levels_at_gamma_ev": 0.421, "failures": ["It gave no response to a field. As VASP had left it, its gap in r²SCAN is under 0.25 eV, which is too narrow for a finite field."], "structure_from_the_learned_potential": {"cubic_cell_side_angstrom": 15.005, "positions_angstrom": {"As": [[8.497, 11.485, 9.931], [6.795, 11.18, 14.909], [3.661, 0.135, 7.36], [11.873, 13.113, 1.198], [13.381, 14.696, 2.462], [11.598, 11.625, 7.753], [10.477, 9.577, 14.21], [8.648, 11.505, 1.559], [4.343, 6.179, 3.666], [4.682, 7.496, 9.353], [14.085, 13.58, 6.135], [11.678, 8.042, 12.632], [8.887, 6.026, 14.045], [7.678, 8.724, 11.906], [13.958, 5.15, 6.865], [1.524, 12.031, 13.574], [6.92, 3.543, 12.772], [8.268, 8.443, 14.303], [12.932, 4.033, 13.699], [5.385, 1.653, 12.872], [7.54, 12.854, 13.276]], "Sb": [[11.842, 5.207, 5.007], [4.019, 2.928, 1.105], [7.753, 14.743, 6.112], [12.21, 1.963, 5.201], [0.963, 3.859, 3.57], [0.971, 14.594, 10.117], [0.578, 5.069, 11.401], [8.079, 3.977, 5.886], [14.163, 11.018, 10.17], [7.464, 8.661, 4.2], [12.699, 2.257, 10.419]], "Te": [[2.302, 0.864, 2.235], [3.497, 2.914, 5.151], [7.483, 10.645, 7.581], [14.858, 2.187, 12.33], [6.22, 4.354, 10.378], [5.877, 5.242, 14.528], [0.126, 13.219, 3.724], [13.896, 10.943, 6.614], [3.881, 6.46, 12.937], [14.93, 14.707, 0.263], [9.426, 14.023, 1.636], [8.154, 0.834, 10.309], [11.376, 9.785, 9.571], [13.2, 7.505, 7.741], [12.87, 5.127, 10.488], [11.632, 14.15, 5.105], [8.519, 7.329, 7.987], [2.891, 4.876, 7.082], [5.043, 8.947, 12.366], [5.985, 6.398, 7.21], [5.71, 3.855, 3.648], [0.336, 2.207, 8.745], [4.306, 9.259, 5.844], [4.235, 0.424, 9.951], [3.052, 2.759, 13.444], [0.189, 5.609, 14.151], [13.475, 5.237, 2.58], [3.814, 14.265, 4.108], [5.749, 7.741, 2.126], [9.358, 5.377, 3.047], [2.403, 10.365, 2.096], [6.368, 0.348, 3.665], [10.526, 3.134, 12.244], [6.751, 1.952, 7.474], [4.857, 12.533, 1.096], [2.051, 11.824, 11.006], [0.771, 8.044, 10.988], [0.28, 8.674, 2.805], [11.819, 8.036, 5.31], [2.27, 9.63, 14.286], [8.773, 6.383, 11.365], [1.848, 13.258, 7.727], [12.563, 2.814, 1.033], [3.854, 13.444, 13.706], [6.209, 1.018, 0.322], [13.176, 9.721, 1.464], [11.775, 11.274, 3.309], [13.506, 11.376, 12.912], [7.939, 3.159, 0.83], [3.711, 3.152, 9.872], [9.481, 13.826, 8.998], [6.188, 12.193, 11.088], [10.036, 4.761, 7.875], [14.157, 8.68, 13.508], [4.6, 10.019, 8.557], [2.556, 5.579, 1.783], [9.338, 0.695, 12.88], [9.351, 2.137, 4.146], [11.082, 1.929, 7.729], [9.833, 8.118, 2.703], [5.49, 13.209, 7.008], [13.263, 13.747, 9.861], [9.992, 11.879, 12.886], [0.231, 1.705, 5.997], [11.479, 6.336, 14.616], [2.418, 11.093, 5.079], [7.016, 11.42, 3.621], [12.425, 0.295, 14.215], [2.132, 7.507, 8.553], [9.768, 11.11, 5.916], [0.871, 6.1, 5.354]]}}, "structure_relaxed_by_dft": {"cubic_cell_side_angstrom": 15.177, "positions_angstrom": {"As": [[8.536, 11.368, 10.049], [7.016, 11.27, 15.053], [3.68, 0.097, 7.645], [12.087, 13.599, 1.252], [13.519, 0.014, 2.616], [11.698, 11.693, 7.78], [10.481, 9.819, 14.265], [8.934, 11.618, 1.472], [4.346, 6.283, 3.706], [5.029, 7.705, 9.58], [14.275, 13.695, 6.099], [11.937, 8.368, 12.799], [9.124, 6.177, 13.914], [7.695, 8.763, 11.84], [13.944, 4.859, 6.849], [1.709, 12.354, 14.022], [7.009, 3.63, 12.732], [8.328, 8.535, 14.249], [13.126, 4.17, 13.805], [5.398, 1.802, 13.005], [7.64, 12.915, 13.345]], "Sb": [[11.767, 5.199, 4.93], [4.108, 3.133, 1.064], [7.946, 0.11, 5.84], [11.977, 1.663, 6.119], [0.96, 3.642, 3.469], [0.744, 15.015, 10.175], [0.768, 5.51, 11.785], [7.975, 4.102, 5.923], [14.28, 11.433, 10.527], [7.452, 8.839, 4.125], [12.85, 2.814, 10.33]], "Te": [[2.543, 1.049, 2.307], [3.293, 2.662, 4.961], [7.636, 10.574, 7.649], [14.706, 2.272, 12.472], [6.23, 4.494, 10.383], [6.115, 5.241, 14.675], [15.159, 13.4, 3.608], [14.09, 11.127, 6.835], [3.887, 6.058, 13.114], [15.155, 0.213, 0.47], [9.535, 14.195, 1.471], [7.972, 0.316, 10.756], [11.706, 9.972, 9.769], [13.206, 7.151, 7.903], [13.281, 5.711, 10.714], [11.762, 14.143, 5.248], [8.59, 7.421, 7.783], [2.912, 4.809, 6.849], [4.967, 8.607, 12.231], [6.101, 6.365, 7.003], [5.631, 3.922, 3.671], [0.38, 2.319, 8.438], [4.161, 9.332, 6.025], [4.227, 0.55, 10.179], [3.058, 2.909, 13.586], [0.077, 5.667, 14.546], [13.466, 5.168, 2.508], [4.257, 13.684, 4.537], [5.806, 7.745, 2.085], [9.347, 5.594, 3.039], [2.454, 10.51, 2.164], [6.303, 0.464, 3.598], [10.608, 3.295, 12.127], [6.699, 2.071, 7.418], [5.144, 12.646, 1.134], [1.989, 12.41, 11.395], [1.045, 8.337, 11.323], [0.323, 8.851, 2.886], [12.649, 7.854, 5.143], [2.429, 9.887, 14.585], [8.996, 6.538, 11.261], [1.814, 13.431, 8.028], [12.346, 3.117, 0.965], [4.028, 13.695, 14.019], [6.369, 1.22, 0.264], [13.234, 9.812, 1.712], [11.675, 11.284, 3.575], [13.692, 11.671, 13.29], [8.213, 3.252, 0.803], [3.742, 3.271, 9.917], [9.364, 13.793, 9.092], [6.235, 12.085, 11.218], [10.01, 4.869, 7.805], [14.355, 8.991, 13.812], [4.633, 10.197, 8.68], [2.519, 5.625, 1.825], [9.705, 0.773, 12.826], [9.713, 2.109, 4.404], [10.551, 1.613, 8.454], [9.844, 8.275, 2.666], [5.538, 13.489, 6.998], [13.256, 14.028, 9.923], [10.031, 11.995, 12.786], [0.48, 1.48, 5.804], [11.593, 6.602, 14.674], [2.398, 11.335, 5.355], [7.317, 11.616, 3.55], [12.717, 15.001, 14.252], [2.509, 7.091, 9.18], [10.212, 10.232, 6.14], [0.741, 5.902, 5.42]]}}, "structure_as_vasp_had_left_it": {"cubic_cell_side_angstrom": 15.178, "positions_angstrom": {"As": [[8.661, 11.716, 10.049], [7.094, 11.381, 14.943], [3.683, 0.067, 7.625], [12.094, 13.256, 1.309], [13.497, 14.967, 2.576], [11.655, 11.731, 7.967], [10.571, 9.786, 14.268], [8.876, 11.518, 1.54], [4.28, 6.236, 3.725], [4.997, 7.754, 9.569], [14.253, 13.774, 6.206], [11.975, 8.248, 12.841], [9.056, 6.217, 13.87], [7.727, 8.876, 11.829], [13.89, 4.956, 6.896], [1.739, 12.225, 13.957], [7.038, 3.735, 12.769], [8.349, 8.613, 14.231], [13.033, 4.049, 13.796], [5.548, 1.794, 12.991], [7.972, 13.111, 13.417]], "Sb": [[11.833, 5.356, 5.0], [4.028, 3.038, 1.032], [7.916, 15.169, 5.826], [12.113, 1.843, 5.445], [0.71, 3.814, 3.386], [0.928, 14.857, 10.316], [0.748, 5.252, 11.882], [7.927, 4.069, 5.909], [14.441, 11.23, 10.459], [7.359, 8.83, 4.232], [13.003, 2.491, 10.377]], "Te": [[2.577, 0.911, 2.292], [3.147, 2.655, 4.885], [7.549, 10.792, 7.809], [14.925, 2.366, 12.629], [6.208, 4.487, 10.402], [6.029, 5.294, 14.704], [0.064, 13.417, 3.754], [13.957, 11.166, 6.842], [3.889, 6.205, 13.097], [15.077, 0.006, 0.421], [9.59, 14.053, 1.505], [8.224, 0.816, 10.427], [11.752, 9.865, 9.812], [13.189, 7.277, 7.943], [13.323, 5.386, 10.623], [11.751, 14.211, 5.287], [8.499, 7.409, 7.672], [2.839, 4.763, 6.816], [5.006, 8.722, 12.24], [5.979, 6.351, 7.048], [5.528, 3.853, 3.665], [0.462, 2.223, 8.668], [4.1, 9.332, 6.099], [4.318, 0.495, 10.148], [3.155, 2.78, 13.488], [15.172, 5.682, 14.595], [13.352, 5.239, 2.567], [4.143, 13.761, 4.436], [5.78, 7.684, 2.132], [9.285, 5.605, 3.081], [2.469, 10.493, 2.205], [6.231, 0.446, 3.62], [10.662, 3.282, 12.123], [6.732, 1.977, 7.443], [5.188, 12.719, 1.008], [2.106, 12.176, 11.344], [0.952, 8.197, 11.296], [0.358, 8.811, 2.869], [12.413, 8.113, 5.338], [2.472, 9.786, 14.609], [8.999, 6.647, 11.225], [1.817, 13.398, 8.005], [12.305, 2.67, 0.776], [4.055, 13.62, 13.843], [6.391, 1.281, 0.315], [13.297, 9.734, 1.608], [11.852, 11.405, 3.347], [13.831, 11.506, 13.2], [8.169, 3.379, 0.87], [3.722, 3.229, 9.892], [9.628, 14.066, 9.077], [6.441, 12.422, 11.324], [9.937, 4.87, 7.838], [14.443, 8.818, 13.836], [4.416, 10.221, 8.759], [2.434, 5.641, 1.81], [9.449, 0.881, 12.93], [9.46, 2.103, 4.273], [11.047, 1.979, 8.013], [9.781, 8.302, 2.777], [5.507, 13.409, 6.898], [13.401, 13.923, 10.142], [10.289, 12.037, 12.829], [0.269, 1.575, 5.976], [11.515, 6.513, 14.739], [2.323, 11.298, 5.319], [7.189, 11.588, 3.575], [12.539, 0.227, 14.371], [2.547, 6.872, 9.274], [9.951, 10.513, 6.291], [0.676, 5.92, 5.396]]}}, "notes_on_the_results": {"why_null": "Values of youngs_modulus_gpa, bulk_modulus_gpa and shear_modulus_gpa that aren't known to be sound are left out."}, "run_times": ["melt and quench on a learned NEP in LAMMPS, and an anneal on PET-MAD-S 1.6, 6 runs (97 to 103 atoms): 638 to 1,300 s each on 4 vCPUs (AMD EPYC, Intel Xeon).", "r²SCAN+rVV10 relaxation in our DFT code, 6 runs (97 to 103 atoms): 126 to 495 s each on 8 vCPUs (AMD EPYC, Intel Xeon).", "r²SCAN optical spectrum and HSE06 levels in our DFT code, 6 runs (97 to 103 atoms): 118 to 311 s each on 16 vCPUs (AMD EPYC, Intel Xeon)."]}